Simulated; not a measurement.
{"formula": "K2NaInP2", "space_group": "Ibam", "property": "electric field gradients and quadrupole couplings", "method": {"name": "r²SCAN+rVV10", "program": "dft", "known_error": "In our tests on 74 crystals, 83 quadrupole couplings of various elements lay typically 10% from the measured ones, and within 25% four times in five, though small ones can be far off."}, "notes": ["The gradients are for atoms at rest. Vzz is the tensor's principal value of largest size. A coupling is the size of eQVzz/h, for the isotope's tabulated quadrupole moment Q (Stone, IAEA, INDC(NDS)-0833, 2021).", "Spin–orbit coupling is left out, which can move the gradients at and beside In. In our tests it moved some heavy elements' by next to nothing, and Bi's in Bi₂Se₃ by over half.", "The remaining notes are on the crystal's structure and ground state.", "The gap in r²SCAN+rVV10 is typically 20 to 30% too narrow, by our tests."], "values": {"sites": {"K": {"Vzz_1e21_V_per_m2": -1.2, "asymmetry": 0.19, "isotope": "39K", "quadrupole_coupling_size_MHz": 1.75, "highest_NQR_line_MHz": 0.883}, "Na": {"Vzz_1e21_V_per_m2": 0.84, "asymmetry": 0.22, "isotope": "23Na", "quadrupole_coupling_size_MHz": 2.12, "highest_NQR_line_MHz": 1.07}, "In": {"Vzz_1e21_V_per_m2": 0.8, "asymmetry": 0.58, "Vzz_axis": "along c", "isotope": "115In", "quadrupole_coupling_size_MHz": 14.8, "highest_NQR_line_MHz": 2.41}, "P": {"Vzz_1e21_V_per_m2": -5.99, "asymmetry": 0.04}}}, "structure": {"cell": {"a": 6.591, "b": 14.84, "c": 6.591}, "sites": [["K", "8j", 0.2369, 0.1765, 0], ["Na", "4a", 0, 0, 0.25], ["In", "4b", 0.5, 0, 0.25], ["P", "8j", 0.2167, 0.4004, 0]], "relaxed_in": "r²SCAN+rVV10", "starting_structure": "a measured one from the Crystallography Open Database"}, "ground_state": {"method": "r²SCAN+rVV10", "program": "dft", "energy_above_hull_meV_per_atom": 0, "magnetic_order": "none"}, "notes_on_the_results": {"notes": ["By Löwdin's projections, In's p orbital along the axis of Vzz holds 0.56 electrons, and the two across it 0.67 each on average. These counts move charge from anions to cations, so they compare only between sites with like neighbours, and to about 0.03 electron. In our tests an imbalance of under 0.2 electron followed the gradient poorly."]}, "run_times": {"this_property": ["r²SCAN+rVV10 single point with electric field gradients (12 atoms, 128 k-points): 18 s on 4 vCPUs (AMD EPYC).", "r²SCAN+rVV10 single point (12 atoms, 128 k-points): 26 s on 4 vCPUs (AMD EPYC).", "Together these used 2.9 vCPU-minutes."]}}